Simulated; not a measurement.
{"material": "amorphous Ti₀.₉Ga₀.₁O₁.₉₅ on GaN", "family": "amorphous insulators on GaN and silicon carbide", "design": {"channel": "GaN", "host": "Ti", "guest": "Ga", "share": 0.1, "nitrogen": 0}, "what": "band alignment of amorphous Ti₀.₉Ga₀.₁O₁.₉₅ on GaN(0001)", "method": "The line-up is the mean of 10 stacks in r²SCAN, and the insulator's edges are the median of 6 vibrating cells in dielectric-dependent PBE0. All were quenched with the learned potential PET-MAD. The channel's edges are HSE06's, with spin–orbit coupling. The code is our DFT code, but for the channel's lattice and spin–orbit shift and the permittivity, which are VASP's. The interfaces are abrupt, with no interlayer. A stack has a gap if r²SCAN gives it over 0.3 eV at its one k-point. The others are averaged in, and the barriers are unsound if they are the majority. VASP is version 6.6.1, in our patched build r9 for the channel, and our patched build r10 for the permittivity. Stacks and cells of the glass are tested by their structures, with limits of our own, and those that fail are left out of the means. A stack fails if no chain of bonds leads through its insulator, if it holds a molecule of N₂, or if it partly crystallised. A cell of the glass fails for either of the last two reasons, and also counts as partly crystallised if neighbouring cations' bond-order vectors q₆ overlap by over 0.5 on average. One with a bond between two anions is also run in r²SCAN on 2×2×2 k-points, and fails unless it has a gap of at least 0.5 eV there. Any that fail several tests are counted under only one. The method's own check against measurements was made without these tests. In 1 of the 6 cells of the glass that count, the relaxation stopped with a force of over 0.1 eV/Å left. The largest is 0.11 eV/Å. In 3 of the 6 cells of the glass that count, the conduction edge passes over a different number of empty levels in the snapshot than at rest, so its shift with the vibrations is partly a change of level. PET-MAD gives forces in two ways, as the gradient of its energy and by a quicker direct prediction, which needn't agree with it. The glass alone was quenched with the gradient. The stacks, and the glasses in the method's own check against measurements, were quenched with the direct forces. On average, the middles of the stacks' films are 91% as dense as the glass. The optical permittivity is from r²SCAN in VASP.", "check_against_measurements": {"summary": "Barriers for holes were compared with 18 photoemission values from three groups, mostly of simple oxides on GaN. A change of insulator within one group's values was 0.63 eV off, against 1.03 eV for predicting no change, but among the metal oxides alone it was hardly better than predicting no change. Barriers for electrons failed the same check (1.6 eV off, no better than no change), and oxynitrides, the interface's own dipole and the other properties are unchecked.", "properties": {"barrier for holes": {"bar": "missed, with an error in a change of 0.63 eV, where 0.5 was allowed and predicting no change gives 1.03", "least_change_taken_as_resolved": "0.65 eV"}}, "failed": {"barrier for electrons": "an error in a change of 1.63 eV, against a bar of 0.50 and 1.60 for predicting no change"}}, "known_limit": "Against 12 measured cases on GaN and SiC, ten of this method's conduction edges were within about 0.8 eV, as often high as low. MgO's was about 3 eV too low, and that of an oxide of Al and Ti 1.5 eV too high. So a change in the barrier for electrons between insulators was no better than predicting none.", "caveats": ["By our own rule, a cell is partly crystallised if its cations' strongest Bragg peak is over half a perfect crystal's. Glassy ones have 0.15 to 0.4 of it, and some lie between.", "The hybrid's gaps of these glasses can miss those of real films by about 2 eV either way. Silica's is 9.9 eV against a measured 8.9 (Afanas'ev and Stesmans, 2000), and MgO's barriers on GaN are 2.3 eV for holes and 0.1 for electrons, against a measured 1.2 and 2.8 (Supardan and colleagues, 2019)."], "against_photoemission": "This very pair wasn't compared. In the check's TiO₂ on GaN, the insulator's conduction edge over the channel's valence edge is 0.53 eV above one group's measured value, and the barrier for holes is 0.34 eV above one group's measured value. This design may miss by another amount.", "percent_of_stacks_with_a_gap": 100.0, "channel_gap_ev": 3.154, "values": {"electron_barrier_ev": 0.654, "hole_barrier_ev": 0.957, "insulator_gap_ev": 4.765, "density_g_cm3": 3.35, "optical_permittivity": 4.35}, "standard_errors_of_sampling": {"electron_barrier_ev": 0.107, "hole_barrier_ev": 0.104, "insulator_gap_ev": 0.134, "density_g_cm3": 0.054, "optical_permittivity": 0.077}, "tests_of_the_structures": {"stacks": {"calculated": 10, "passed": 10}, "cells_of_the_glass": {"calculated": 6, "passed": 6}}, "definitions": "The barrier for holes is the channel's valence edge less the insulator's, and that for electrons is the insulator's conduction edge less the channel's. By our own rule, the glass's valence edge passes over one filled level for every 20 anions, which in oxides usually puts it 0.2 to 0.7 eV under the highest, and with nitrogen can put it further. Its conduction edge passes over up to as many empty levels that are spread over fewer than ten atoms.", "run_times": ["r²SCAN and HSE06 on the channel's crystal in our DFT code (4 atoms): 11 s on 16 vCPUs (Intel Xeon).", "melt and quench of the insulator on the channel with PET-MAD, 10 runs (289 atoms): 696 to 1,691 s each on 16 vCPUs (AMD EPYC, Intel Xeon).", "r²SCAN relaxation of the stack in our DFT code, 10 runs (379 atoms): 372 to 1,015 s each on 16 vCPUs (AMD EPYC, Intel Xeon).", "melt, quench and vibrations of the glass with PET-MAD, on its energy's gradient, 6 runs (106 atoms): 3,658 to 5,012 s each on 4 vCPUs (AMD EPYC).", "r²SCAN relaxation of the glass in our DFT code, 6 runs (106 atoms): 174 to 737 s each on 16 vCPUs (AMD EPYC, Intel Xeon).", "levels of the glass in our DFT code, once with HSE06 and twice with dielectric-dependent PBE0, 6 runs (106 atoms): 296 to 1,195 s each on 16 vCPUs (AMD EPYC, Intel Xeon)."]}